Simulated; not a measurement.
{"formula": "Mg2ZrRh", "space_group": "P4mm", "property": "relaxed structure and formation energy", "method": {"name": "r²SCAN", "program": "dft", "known_error": "On alloys and other crystals with few anions or none in our tests, it missed measured formation enthalpies by 0.05 eV per atom and volumes by 1.5% on average. Its competing phases and elements may have used any of our builds. Put on one zero, their energies agreed within 0.13 meV per atom in nine of ten, but about one magnetic run in fifty ended in another state."}, "notes": ["A learned potential took the relaxation's first steps, and DFT finished it. No distortion of lower symmetry was looked for, except any that an order of spins or orbitals brings, so the crystal may be unstable against one.", "The hull is built from a list of measured and predicted phases of these elements, in the same method. Most of those were relaxed by a learned potential and then loosely by DFT, which in a few left the potential's cell as it was.", "In our tests the cohesive energies of 22 transition metals missed by 0.4 eV per atom on average, and a compound carries its elements' errors in proportion.", "The states at the Fermi level are averaged over about 0.1 eV.", "A label such as Mg1 counts that element's sites, in the structure's order.", "The formation energy is relative to hcp Mg, ω-Zr (lower in r²SCAN than its usual form) and fcc Rh.", "Our list of phases has no other structure of this formula, so none was compared."], "values": {"formation_energy_eV_per_atom": -0.379, "energy_above_hull_meV_per_atom": 57, "cohesive_energy_eV_per_atom": 4.02, "band_gap_eV": 0.0, "states_at_fermi_level_per_eV_per_atom": 0.62, "unenhanced_sommerfeld_coefficient_mJ_per_K2_per_mol_of_atoms": 1.47, "density_g_per_cm3": 5.16, "volume_Å3_per_atom": 19.54, "magnetic_order": "none", "dimensions_of_bonding": 3, "is_polar": true, "nearest_neighbours_Å": {"Zr–Rh": 2.72, "Mg–Rh": 2.82, "Mg–Mg": 3.09}, "neighbours": {"Mg1": "4 Rh at 2.82 Å, 1 Zr at 3.09 Å and 8 Mg (4 at 3.09 and 4 at 3.25 Å)", "Mg2": "8 Mg (4 at 3.09 and 4 at 3.25 Å) and 4 Zr at 3.21 Å", "Zr": "4 Rh at 2.72 Å, 5 Mg (1 at 3.09 and 4 at 3.21 Å) and 4 Zr at 3.25 Å", "Rh": "4 Zr at 2.72 Å and 4 Mg at 2.82 Å"}, "shortest_distances_of_other_pairs_Å": {"Rh–Rh": 3.25}, "lowest_mixture_of_other_formulas": [{"formula": "MgZrRh", "space_group": "Pnma", "share_of_atoms": 0.75, "formation_energy_eV_per_atom": -0.582, "structure_is_by_analogy": true}, {"formula": "Mg", "share_of_atoms": 0.25}], "energy_above_that_mixture_meV_per_atom": 57}, "structure": {"cell": {"a": 3.252, "c": 7.391}, "sites": [["Mg", "1a", 0, 0, 0], ["Mg", "1b", 0.5, 0.5, 0.2795], ["Zr", "1a", 0, 0, 0.5825], ["Rh", "1b", 0.5, 0.5, 0.7794]], "relaxed_in": "r²SCAN", "before_relaxation": {"source": "a calculated one from the Alexandria database", "space_group": "P4mm", "cell": {"a": 3.321, "c": 7.161}, "sites": [["Mg", "1a", 0, 0, 0], ["Mg", "1b", 0.5, 0.5, 0.2758], ["Zr", "1a", 0, 0, 0.5729], ["Rh", "1b", 0.5, 0.5, 0.7685]]}}, "notes_on_the_results": {"notes": ["No lower state came from starting with parallel or opposed spins."]}, "run_times": {"relaxation_and_ground_state": ["The learned potential PET-MAD, first guess at the structure, which DFT may not use (4 atoms): 13 s on 4 vCPUs (AMD EPYC).", "r²SCAN single point, 11 runs: from 7 s (4 atoms, 384 k-points, light settings) to 21 s (8 atoms, 256 k-points, spin-polarised, light settings) on 4 vCPUs (AMD EPYC), summing to 2.2 min.", "r²SCAN relaxation (4 atoms, 486 k-points, 7 steps): 14 s on 4 vCPUs (AMD EPYC).", "r²SCAN relaxation (4 atoms, 2,700 k-points, 6 steps): 17 s on 16 vCPUs (AMD EPYC).", "r²SCAN single point with band energies (4 atoms, 576 k-points, bands at 270 k-points): 17 s on 4 vCPUs (AMD EPYC).", "Together these used 16 vCPU-minutes."]}}